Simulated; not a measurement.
{"formula": "KMgHBr2", "space_group": "P4/mmm", "property": "effective masses", "method": {"name": "r²SCAN without spin–orbit coupling or phonons, as the bare bands' conductivity masses, averaged over each edge's carriers at 300 K", "program": "The DFT code and BoltzTraP2 26.3.1", "known_error": "In our tests against HSE06 with spin–orbit coupling, r²SCAN's mean masses were 8% off for the electrons of 12 semiconductors and 13% off for the holes of nine, which were mostly too light."}, "notes": ["A carrier's mass is the harmonic mean over directions.", "The distance to the next band is the least at one k-point, among the states within 0.1 eV of the edge.", "The remaining notes are on the crystal's structure and ground state.", "The gap in r²SCAN is typically 20 to 30% too narrow, by our tests."], "values": {"electron_mass_mₑ": 0.34, "electron_density_of_states_mass_mₑ": 0.33, "effective_density_of_conduction_states_at_300_K_per_cm3": 4.8e+18, "conduction_bottom_at": "Z", "distance_to_the_next_conduction_band_eV": 2.79, "hole_mass_mₑ": 0.97, "hole_masses_by_direction_mₑ": {"in the ab plane": 0.9, "along c": 1.1}, "hole_density_of_states_mass_mₑ": 0.91, "effective_density_of_valence_states_at_300_K_per_cm3": 2.2e+19, "valence_top_at": "M", "distance_to_the_next_valence_band_eV": 0.66}, "structure": {"cell": {"a": 5.502, "c": 3.844}, "sites": [["K", "1a", 0, 0, 0], ["Mg", "1d", 0.5, 0.5, 0.5], ["H", "1c", 0.5, 0.5, 0], ["Br", "2e", 0, 0.5, 0.5]], "relaxed_in": "r²SCAN", "starting_structure": "a calculated one from the Alexandria database"}, "ground_state": {"method": "r²SCAN", "program": "dft", "energy_above_hull_meV_per_atom": 61, "magnetic_order": "none"}, "run_times": {"this_property": ["r²SCAN single point with band energies, 6 runs (5 atoms, 72 k-points): from 6 s (bands at 149 k-points) to 14 s (bands at 58 k-points) on 4 vCPUs (Intel Xeon), summing to 54 s.", "BoltzTraP2, band interpolation and Boltzmann transport (5 atoms, 2 bands, 421 irreducible k-points): 17 s on 4 vCPUs (AMD EPYC).", "Together these used 4.7 vCPU-minutes."]}}